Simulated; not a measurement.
{"material": "amorphous As₁₄Se₈₆", "family": "selector and phase-change alloys", "design": {"base": "Se", "second": "As", "second_percent": 14, "third": null, "third_percent": 0, "fourth": null, "fourth_percent": 0}, "nominal_atomic_percent": {"As": 14.0, "Se": 86.0}, "method": "One cell of this glass, which learned potentials quenched from the melt and DFT then relaxed. One cell's values scatter about the glass's. The melts were cooled under a load, which was chosen to bring six trial glasses near their measured densities. So fast a quench leaves more disorder than a real glass has, and the composition may really crystallise or unmix. VASP then calculated the cells in r²SCAN+rVV10 at one k-point, without spin. A cell counts as relaxed if no force is over 0.15 eV/Å. A learned potential proposes how the ions follow a strain or a field, and directions in which it slides are pinned. That can leave one cell's modulus a fifth too high. The moduli are Voigt's averages, an upper bound. Neighbours are counted within 0.4 Å of the sum of their covalent radii but not across four-membered rings, and their means are over the atoms. The mean bond length averages each kind of bond's median. The formation energy is from the elements' crystals and molecules, whose runs had their own cutoff and k-meshes, with no correction. The electrons' responses are plain r²SCAN's. The spectrum is of independent electrons on a finer mesh, with the empty bands raised by HSE06's shift. Tauc's line is fitted where α is 100,000 to 400,000 per cm. The index is at 1550 nm, from that spectrum alone. The index leaves out the defects' absorption, below the Tauc gap or under 0.25 eV in r²SCAN. A nearly gapless cell's index can be a fifth from the others'.", "check_against_measurements": {"summary": "Against measurements on chalcogenide films and glasses, this method's mean error, and its root-mean-square error in a change, were: density 3% low and 4% (32 cases, and 1 with no value); Young's modulus 14% low and 20% (32 cases); index 7% high and 11% (18 cases); dielectric constant κ 4% high and 24% (8 cases, and 2 with no value); Tauc gap 22% low and 29% (27 cases). Over amorphous materials of all sorts, they were 1% high and 2% for 50 bond lengths, and 1% high and 13% for 53 coordination numbers. Between like materials the Tauc gap did no better than predicting no change. There were too few cases to judge dielectric constant κ. No formation energy or thermal conductivity was compared.", "properties": {"density": {"bar": "met", "least_change_taken_as_resolved": "10%"}, "Young's modulus": {"bar": "missed, with an error in a change of 20%, against a bar of 13% and 44% for predicting no change", "least_change_taken_as_resolved": "22%"}, "refractive index": {"bar": "missed, with an error in a change of 11%, against a bar of 3.5% and 22% for predicting no change", "least_change_taken_as_resolved": "13%"}, "mean bond length": {"bar": "missed, with an error in a change of 2.7% among films, against a bar of 2% and 22% for predicting no change", "least_change_taken_as_resolved": "4%"}, "mean coordination number": {"bar": "missed, with an error in a change of 13% (15% among films), against a bar of 10% and 69% for predicting no change", "least_change_taken_as_resolved": "17%"}}, "failed": {"Tauc gap, between like materials": "an error in a change of 29%, against a bar of 9% and 24% for predicting no change"}}, "atoms_in_the_cell": {"As": 14, "Se": 86}, "density_g_per_cm3": 4.261, "youngs_modulus_gpa": 13.989, "mean_coordination": 2.14, "mean_bond_length_angstrom": 2.388, "formation_energy_ev_per_atom": 0.051, "bulk_modulus_gpa": 10.585, "shear_modulus_gpa": 5.466, "failures": [], "structure_from_the_learned_potential": {"cubic_cell_side_angstrom": 14.475, "positions_angstrom": {"As": [[4.04, 11.482, 6.749], [13.512, 4.541, 10.622], [12.786, 8.059, 2.035], [8.594, 13.116, 0.369], [10.545, 2.32, 9.022], [4.938, 13.402, 0.81], [12.468, 6.146, 5.404], [2.851, 0.182, 5.056], [10.659, 10.991, 3.787], [6.629, 0.885, 6.542], [1.787, 5.415, 12.059], [10.28, 8.123, 13.687], [2.822, 10.534, 0.673], [8.447, 8.064, 2.093]], "Se": [[11.207, 7.375, 3.735], [8.127, 0.46, 10.992], [4.779, 13.16, 5.166], [8.409, 2.646, 10.185], [4.484, 14.42, 10.559], [13.994, 9.153, 5.3], [4.666, 11.349, 2.011], [7.909, 8.158, 14.217], [3.819, 4.648, 13.185], [1.154, 13.02, 5.614], [7.392, 4.096, 13.946], [9.04, 0.964, 14.383], [6.122, 1.738, 4.339], [13.817, 0.04, 5.902], [4.483, 6.264, 5.767], [3.671, 9.916, 4.948], [9.307, 6.42, 10.804], [1.905, 4.011, 4.36], [4.082, 10.076, 13.139], [8.202, 11.259, 3.414], [11.577, 13.765, 12.632], [6.574, 12.75, 13.59], [8.69, 14.323, 5.824], [13.037, 3.961, 4.515], [3.71, 5.472, 3.731], [8.987, 5.685, 2.376], [10.209, 2.234, 2.767], [7.795, 13.423, 2.631], [10.512, 4.438, 7.882], [4.237, 4.629, 9.5], [12.952, 13.044, 9.16], [1.438, 3.435, 2.154], [11.969, 2.585, 1.315], [7.595, 8.511, 5.111], [3.004, 13.175, 13.794], [14.351, 11.216, 11.938], [13.503, 0.856, 1.808], [4.277, 8.79, 9.942], [9.158, 13.035, 7.797], [3.379, 0.653, 12.504], [13.767, 0.589, 8.166], [11.223, 9.758, 9.358], [2.897, 14.088, 8.877], [2.257, 14.387, 2.709], [8.318, 6.535, 6.168], [6.934, 4.774, 1.684], [2.28, 9.957, 10.474], [12.388, 13.331, 1.391], [2.1, 1.794, 8.301], [4.198, 7.695, 13.025], [0.184, 9.776, 13.804], [7.351, 13.59, 9.23], [12.132, 2.594, 10.826], [4.619, 3.269, 11.457], [6.222, 10.759, 7.472], [11.213, 9.534, 0.968], [13.9, 9.973, 3.066], [13.861, 13.388, 12.694], [4.1, 2.967, 7.863], [13.698, 7.731, 12.921], [1.104, 10.06, 8.428], [14.069, 8.267, 8.473], [2.563, 8.381, 1.712], [11.289, 11.431, 6.089], [1.198, 6.45, 8.668], [6.302, 8.019, 3.169], [4.448, 7.262, 0.858], [11.095, 6.199, 9.319], [7.791, 7.792, 9.617], [0.201, 6.942, 4.866], [0.805, 3.265, 11.645], [10.479, 9.435, 7.214], [14.28, 4.647, 8.269], [5.713, 10.659, 9.749], [0.409, 6.021, 13.972], [7.146, 3.846, 4.862], [11.306, 13.268, 3.538], [10.569, 10.323, 12.639], [11.015, 13.705, 10.199], [6.878, 6.31, 8.052], [6.857, 1.853, 13.943], [7.461, 3.122, 7.121], [3.105, 1.844, 1.706], [9.306, 10.389, 10.706], [3.08, 8.071, 6.302], [11.226, 2.594, 4.962]]}}, "structure_relaxed_by_dft": {"cubic_cell_side_angstrom": 14.511, "positions_angstrom": {"As": [[4.067, 11.583, 6.759], [13.6, 4.497, 10.596], [12.73, 7.978, 2.063], [8.66, 13.13, 0.436], [10.598, 2.355, 9.007], [5.037, 13.395, 0.745], [12.576, 6.129, 5.467], [2.808, 0.179, 4.959], [10.604, 11.012, 3.811], [6.645, 0.807, 6.53], [1.828, 5.487, 12.129], [10.209, 8.135, 13.713], [2.782, 10.592, 0.73], [8.424, 8.073, 2.124]], "Se": [[11.236, 7.385, 3.845], [8.315, 0.445, 11.066], [4.766, 13.222, 5.104], [8.596, 2.67, 10.375], [4.578, 0.078, 10.635], [14.013, 9.172, 5.264], [4.719, 11.326, 1.937], [7.845, 8.226, 14.298], [3.854, 4.696, 13.267], [1.169, 12.959, 5.408], [7.177, 4.052, 14.095], [9.074, 0.959, 14.427], [6.006, 1.637, 4.354], [13.875, 14.438, 5.795], [4.464, 6.344, 5.794], [3.67, 9.998, 4.977], [9.13, 6.464, 10.852], [1.885, 4.054, 4.4], [3.983, 10.138, 13.168], [8.139, 11.273, 3.437], [11.608, 13.777, 12.595], [6.715, 12.677, 13.614], [8.746, 14.284, 5.82], [13.109, 3.909, 4.625], [3.684, 5.518, 3.769], [8.973, 5.676, 2.404], [10.258, 2.31, 2.878], [7.716, 13.443, 2.666], [10.545, 4.538, 7.99], [4.209, 4.699, 9.536], [12.985, 12.955, 9.064], [1.383, 3.453, 2.201], [12.058, 2.466, 1.431], [7.556, 8.557, 5.168], [3.104, 13.279, 13.746], [14.34, 11.195, 11.842], [13.58, 0.708, 1.896], [4.295, 8.916, 9.905], [9.182, 13.052, 7.825], [3.496, 0.806, 12.611], [13.951, 0.418, 8.072], [11.11, 9.822, 9.405], [2.948, 14.162, 9.076], [2.392, 14.447, 2.575], [8.342, 6.573, 6.175], [6.895, 4.739, 1.837], [2.299, 10.087, 10.442], [12.464, 13.236, 1.372], [2.214, 1.803, 8.233], [4.132, 7.768, 13.09], [0.101, 9.829, 13.778], [7.396, 13.771, 9.237], [12.383, 2.434, 10.645], [4.759, 3.419, 11.497], [6.243, 10.882, 7.49], [11.161, 9.482, 1.01], [13.969, 9.888, 3.019], [13.867, 13.354, 12.664], [4.234, 2.967, 7.958], [13.681, 7.754, 12.96], [1.124, 10.105, 8.353], [14.178, 8.296, 8.541], [2.546, 8.442, 1.753], [11.257, 11.463, 6.116], [1.251, 6.46, 8.688], [6.283, 8.074, 3.22], [4.463, 7.36, 0.861], [11.064, 6.221, 9.551], [7.711, 7.857, 9.596], [0.266, 6.942, 4.929], [0.912, 3.313, 11.613], [10.463, 9.451, 7.232], [14.338, 4.704, 8.224], [5.711, 10.797, 9.769], [0.401, 6.098, 14.019], [7.319, 3.61, 4.768], [11.188, 13.276, 3.421], [10.533, 10.341, 12.68], [11.083, 13.734, 10.118], [6.87, 6.328, 8.017], [6.842, 1.769, 14.089], [7.487, 3.074, 7.088], [3.126, 1.966, 1.665], [9.216, 10.516, 10.782], [3.072, 8.165, 6.343], [11.234, 2.622, 5.082]]}}, "run_times": ["melt and quench on a learned NEP in LAMMPS, and an anneal on PET-MAD-S 1.6, 6 runs (100 atoms): 725 to 1,108 s each on 4 vCPUs (AMD EPYC, Intel Xeon).", "r²SCAN+rVV10 relaxation in VASP, 6 runs (100 atoms): 564 to 3,057 s each on 16 vCPUs (AMD EPYC, Intel Xeon).", "r²SCAN response to a field in VASP, 3 runs (100 atoms): 1,364 to 3,310 s each on 16 vCPUs (AMD EPYC, Intel Xeon).", "r²SCAN+rVV10 force constants in VASP, 3 runs (100 atoms): 422 to 781 s each on 16 vCPUs (AMD EPYC, Intel Xeon).", "r²SCAN+rVV10 elastic constants in VASP, 5 runs (100 atoms): 684 to 1,525 s each on 16 vCPUs (AMD EPYC, Intel Xeon).", "HSE06 levels in VASP, 4 runs (100 atoms): 198 to 472 s each on 16 vCPUs (AMD EPYC, Intel Xeon).", "r²SCAN optical spectrum in VASP, 4 runs (100 atoms): 577 to 844 s each on 16 vCPUs (AMD EPYC, Intel Xeon).", "r²SCAN response to a field in VASP, with no result: 3,125 s on 16 vCPUs (Intel Xeon).", "r²SCAN+rVV10 elastic constants in VASP, with no result: 1,231 s on 16 vCPUs (AMD EPYC)."]}